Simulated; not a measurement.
{"formula": "CuC5NH5Cl3", "space_group": "P-1", "property": "refractive index and optical absorption", "method": {"name": "r²SCAN+rVV10 by independent particles, moved to HSE06's gap, without excitons, local fields, phonons or spin–orbit coupling", "program": "dft", "known_error": "We have no test on magnets, and in our tests on 54 other crystals with direct gaps over 1.2 eV, it missed the refractive index measured below the gap by 3% on average."}, "notes": ["In a magnet one shift for all transitions is crude, and those within an ion's own shell, which colour many such crystals, are missing. Local fields, which are strong in a molecule or a molecular ion, would lower the index most along its bonds, and can halve the birefringence.", "The onsets share the error of HSE06's gap. In our tests on 44 magnetic insulators of 3d metals, HSE06 missed the measured gap, mostly an edge of absorption, by 0.7 eV on average, and was usually too wide.", "The remaining notes are on the crystal's structure and ground state.", "r²SCAN binds monovalent Cu in halides too weakly against divalent Cu and the metal, by 0.3 to 0.5 eV for each Cu atom in our tests against measurement. So it makes the real CuCl, CuBr and CuI unstable, and halides with less Cu too stable.", "Without a U, the gap in r²SCAN+rVV10 of a compound with moments on an open d shell can be several times too narrow.", "r²SCAN+rVV10 can choose the wrong magnetic order, or give one to a crystal that really has none."], "structure": {"cell": {"a": 3.804, "b": 9.935, "c": 10.592, "alpha": 114.39, "beta": 95.23, "gamma": 94.19}, "sites": [["N", "2i", 0.1382, 0.3123, 0.1811], ["H", "2i", 0.0453, 0.8666, 0.0082], ["H", "2i", 0.0369, 0.2547, 0.2343], ["H", "2i", 0.2108, 0.2559, 0.8549], ["H", "2i", 0.3313, 0.4932, 0.367], ["H", "2i", 0.4018, 0.3644, 0.7511], ["Cu", "2i", 0.3363, 0.9023, 0.589], ["C", "2i", 0.0997, 0.2442, 0.0413], ["C", "2i", 0.2432, 0.316, 0.9675], ["C", "2i", 0.3141, 0.4488, 0.2544], ["C", "2i", 0.4245, 0.46, 0.0387], ["C", "2i", 0.4596, 0.5257, 0.1852], ["Cl", "2i", 0.0965, 0.2898, 0.473], ["Cl", "2i", 0.2656, 0.8904, 0.3652], ["Cl", "2i", 0.4044, 0.9459, 0.815]], "relaxed_in": "r²SCAN+rVV10", "starting_structure": "a measured one from the Crystallography Open Database"}, "values": {"refractive_index_at_long_wavelengths": 1.92, "electronic_permittivity": 3.7, "refractive_index_at_589_nm": 2.02, "refractive_index_at_589_nm_by_polarisation": {"at 28° from a": 1.69, "at 54° from b": 2.1, "at 19° from c": 2.24}, "birefringence_at_long_wavelengths": 0.428, "birefringence_at_589_nm": 0.55, "abbe_number": null, "onset_of_direct_absorption_at_1_per_μm_eV": 2.71, "onset_above_band_gap_eV": 0.0, "onset_of_direct_absorption_at_10_per_μm_eV": 2.71, "direct_absorption_at_589_nm_per_μm": 0, "efficiency_of_an_ideal_solar_cell_0.5_μm_thick_by_direct_absorption_percent": 6.7}, "ground_state": {"method": "r²SCAN+rVV10", "program": "dft", "energy_above_hull_meV_per_atom": 156, "magnetic_order": "antiferromagnetic"}, "notes_on_the_results": {"notes": ["Every transition is moved up by 1.34 eV, which makes the least direct gap 2.71 eV, as in HSE06. That is also its band gap.", "The transition across r²SCAN+rVV10's least direct gap, at Γ, is weak: its Kane energy 2|p|²/m is 0.08 eV, as a mean over polarisations. The first transition at that point whose mean Kane energy is 1 eV or more lies 2.61 eV higher. But absorption is strong just above that gap, so the transition across the least direct gap doesn't describe the edge.", "Some polarisation reaches 1 per μm at 2.71 eV, and at 3.04 eV all of them do, a spread of 0.33 eV. The first polarisation lies at 4° from c and the last at 32° from c, 32° apart. In between, the strongest absorption falls back to 0.35 per μm, at 2.86 eV.", "Up to 10 eV, the mean ε₂, smoothed by 0.1 eV, has 6 peaks, of which the lowest in energy and the most prominent are 1.8 at 3.7 eV, 3.0 at 4.6 eV, 4.8 at 5.4 eV and 2.0 at 6.8 eV.", "The mean index rises by 0.1766 from 656 to 486 nm, for an Abbe number of 5.8, which doesn't count, since the crystal absorbs at or near those wavelengths.", "Sunlight (AM1.5G) offers 3.9 mA/cm² above the band gap of 2.71 eV, of which a film 500 nm thick on a mirror, with no reflection at its front, absorbs 3.0. With only the radiative loss of a perfect absorber with that gap, a film's efficiency would be 6.7%."]}, "run_times": {"this_property": ["HSE06 single point with band energies (30 atoms, 20 k-points, bands at 5 k-points, spin-polarised): 61 s on 16 vCPUs (AMD EPYC).", "r²SCAN+rVV10 single point with independent-particle optics (30 atoms, 144 k-points, 152 bands, k·p interpolation between the k-points, spin-polarised): 2.0 min on 16 vCPUs (AMD EPYC).", "r²SCAN+rVV10 single point with independent-particle optics (30 atoms, 144 k-points, 1 k-point for the optics, 38 empty bands, spin-polarised): 2.5 min on 16 vCPUs (AMD EPYC).", "Together these used 88 vCPU-minutes."]}}